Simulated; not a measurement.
{"formula": "La3Cu2Ga9", "space_group": "Immm", "property": "plasma frequency and Fermi velocity", "method": {"name": "r²SCAN", "program": "The DFT code and BoltzTraP2 26.3.1", "known_error": "In our tests on 28 metals, its plasma frequencies missed the measured ones by 13% in the median and were mostly too high, most of all in the magnets Fe and FeSn, at 1.7 and 2.6 times the measured."}, "notes": ["BoltzTraP2 interpolated the bands from 2392 irreducible k-points. The sums over the Fermi surface are at 300 K, without spin–orbit coupling. The plasma frequency is Drude's, unscreened. All electrons are taken to have one mean free path λ, which isn't calculated. Correlations that make electrons heavier are left out."], "values": {"plasma_frequency_eV": 3.62, "rms_fermi_velocity_1e5_m_per_s": 4.64, "resistivity_times_mean_free_path_1e-16_ohm_m2": 19.3, "lowest_plasma_frequency_eV": 3.27, "highest_plasma_frequency_eV": 3.81, "resistivity_times_mean_free_path_along_best_axis_1e-16_ohm_m2": 17.1, "resistivity_times_mean_free_path_along_worst_axis_1e-16_ohm_m2": 24.0}, "structure": {"cell": {"a": 4.349, "b": 9.945, "c": 12.689}, "sites": [["La", "2a", 0, 0, 0], ["La", "4i", 0, 0, 0.3182], ["Cu", "4h", 0, 0.2266, 0.5], ["Ga", "2d", 0.5, 0, 0.5], ["Ga", "8l", 0, 0.2749, 0.1315], ["Ga", "8l", 0, 0.3667, 0.3367]], "relaxed_in": "r²SCAN", "starting_structure": "a calculated one from the Alexandria database"}, "ground_state": {"method": "r²SCAN", "program": "dft", "energy_above_hull_meV_per_atom": 84, "magnetic_order": "none"}, "notes_on_the_results": {"notes": ["The plasma frequency is 3.81 eV along a, 3.76 along b and 3.27 along c, with a root mean square of 3.62. On their own k-mesh, these sums have 0.46 states per eV and atom at the Fermi level.", "The resistivity times λ is 17.1 × 10⁻¹⁶ Ω m² along b, 18.1 along a and 24.0 along c, with a harmonic mean of 19.3."]}, "run_times": {"this_property": ["r²SCAN single point with band energies, 10 runs (14 atoms, 160 k-points): from 10 s (bands at 54 k-points) to 70 s (bands at 1,196 k-points) on 16 vCPUs, summing to 7.4 min.", "BoltzTraP2, band interpolation and Boltzmann transport, 5 runs (14 atoms, 5 bands): from 4 s (54 irreducible k-points) to 44 s (2,392 irreducible k-points) on 4 vCPUs (AMD EPYC), summing to 70 s.", "Together these used 2.1 vCPU-hours."]}}